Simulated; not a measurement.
{"formula": "Zr3Al", "space_group": "Pm-3m", "property": "magnetic order and moments", "units": {"net spin moment": "μB per formula unit", "spin moment of Zr": "μB"}, "notes": ["An atom's calculated moment is the spin within a sphere whose radius is about 0.4 of its shortest bond. That isn't what is measured: in an ionic crystal it leaves out part of the ion's spin, a tenth in one test. So no difference from a measured moment is worked out.", "A ground state's magnetic order is among collinear orders.", "A ground state's net spin moment is of the spins alone.", "A ground state's spin moment of Zr is of the spin within an atomic sphere.", "A hybrid's magnetic order is among a few collinear orders from r²SCAN's search.", "The starting structure is a calculated one from the Materials Project, with 4 atoms in the primitive cell.", "Each ground state has the lowest of a few collinear magnetic orders, which needn't be the real crystal's.", "A method without structure_from relaxed the crystal itself. Its time sums all of its runs on this crystal, with any search of magnetic orders. A method with structure_from starts from that ground state, whose runs its time leaves out, and so does one with relaxed_again_from, which then relaxes the crystal by its own method. Runs on elements and free atoms, which many crystals share, are mostly left out too. Machines differ, so like runs' times can differ severalfold. K-points are counted before symmetry."], "calculated": {"the local density approximation": [{"method": "LDA", "program": "our DFT code", "values": {"magnetic order": "none", "net spin moment": 0.0, "spin moment of Zr": 0.0}, "vCPU_hours": 0.036, "longest_run": "Our DFT code, LDA relaxation (4 atoms, 2,916 k-points, 4 steps): 7 s on 4 vCPUs (AMD EPYC)"}], "GGAs": [{"method": "AM05", "program": "VASP 6.6.1", "values": {"magnetic order": "none", "net spin moment": 0.0, "spin moment of Zr": 0.0}}, {"method": "BLYP", "program": "our DFT code", "values": {"magnetic order": "none", "net spin moment": 0.0, "spin moment of Zr": 0.0}, "vCPU_hours": 0.044, "longest_run": "Our DFT code, BLYP relaxation (4 atoms, 500 k-points, 5 steps): 8 s on 4 vCPUs (Intel Xeon)"}, {"method": "PBE", "program": "our DFT code", "values": {"magnetic order": "none", "net spin moment": 0.0, "spin moment of Zr": 0.0}, "vCPU_hours": 0.046, "longest_run": "Our DFT code, PBE relaxation (4 atoms, 2,916 k-points, 4 steps): 10 s on 4 vCPUs (AMD EPYC)"}, {"method": "PBEsol", "program": "our DFT code", "values": {"magnetic order": "none", "net spin moment": 0.0, "spin moment of Zr": 0.0}, "vCPU_hours": 0.043, "longest_run": "Our DFT code, PBEsol relaxation (4 atoms, 2,916 k-points, 4 steps): 12 s on 4 vCPUs (AMD EPYC)"}, {"method": "revPBE", "program": "our DFT code", "values": {"magnetic order": "none", "net spin moment": 0.0, "spin moment of Zr": 0.0}, "vCPU_hours": 0.04, "longest_run": "Our DFT code, revPBE relaxation (4 atoms, 2,916 k-points, 4 steps): 10 s on 4 vCPUs (AMD EPYC)"}, {"method": "RPBE", "program": "our DFT code", "values": {"magnetic order": "none", "net spin moment": 0.0, "spin moment of Zr": 0.0}, "vCPU_hours": 0.041, "longest_run": "Our DFT code, RPBE relaxation (4 atoms, 2,916 k-points, 4 steps): 8 s on 4 vCPUs (AMD EPYC)"}], "GGAs with dispersion forces": [{"method": "BEEF-vdW", "program": "VASP 6.6.1", "values": {"magnetic order": "none", "net spin moment": 0.0, "spin moment of Zr": 0.0}}, {"method": "optB86b-vdW", "program": "VASP 6.6.1", "values": {"magnetic order": "none", "net spin moment": 0.0, "spin moment of Zr": 0.0}}, {"method": "optB88-vdW", "program": "VASP 6.6.1", "values": {"magnetic order": "none", "net spin moment": 0.0, "spin moment of Zr": 0.0}}, {"method": "PBE+D3", "program": "our DFT code", "values": {"magnetic order": "none", "net spin moment": 0.0, "spin moment of Zr": 0.0}, "vCPU_hours": 0.05, "longest_run": "Our DFT code, PBE+D3 relaxation (4 atoms, 2,916 k-points, 4 steps): 13 s on 4 vCPUs (AMD EPYC)"}, {"method": "rev-vdW-DF2", "program": "VASP 6.6.1", "values": {"magnetic order": "none", "net spin moment": 0.0, "spin moment of Zr": 0.0}}, {"method": "revPBE+D3", "program": "our DFT code", "values": {"magnetic order": "none", "net spin moment": 0.0, "spin moment of Zr": 0.0}, "vCPU_hours": 0.039, "longest_run": "Our DFT code, revPBE+D3 relaxation (4 atoms, 500 k-points, 5 steps): 9 s on 4 vCPUs (AMD EPYC)"}, {"method": "rVV10", "program": "VASP 6.6.1", "values": {"magnetic order": "none", "net spin moment": 0.0, "spin moment of Zr": 0.0}}, {"method": "vdW-DF-cx", "program": "VASP 6.6.1", "values": {"magnetic order": "none", "net spin moment": 0.0, "spin moment of Zr": 0.0}}, {"method": "vdW-DF2", "program": "VASP 6.6.1", "values": {"magnetic order": "none", "net spin moment": 0.0, "spin moment of Zr": 0.0}}, {"method": "vdW-DF3-opt2", "program": "VASP 6.6.1", "values": {"magnetic order": "none", "net spin moment": 0.0, "spin moment of Zr": 0.0}}], "meta-GGAs": [{"method": "LAK", "program": "VASP 6.6.1", "qualified_as": {"net spin moment": "in its own antiferromagnetic order"}, "values": {"magnetic order": "antiferromagnetic", "net spin moment": 0.0, "spin moment of Zr": 0.38}}, {"method": "MS2", "program": "VASP 6.6.1", "values": {"magnetic order": "none", "net spin moment": 0.0, "spin moment of Zr": 0.0}}, {"method": "OFR2", "program": "VASP 6.6.1", "values": {"magnetic order": "none", "net spin moment": 0.0, "spin moment of Zr": 0.0}}, {"method": "revTPSS", "program": "VASP 6.6.1", "values": {"magnetic order": "none", "net spin moment": 0.0, "spin moment of Zr": 0.0}}, {"method": "r²SCAN", "program": "our DFT code", "values": {"magnetic order": "none", "net spin moment": 0.0, "spin moment of Zr": 0.0}, "vCPU_hours": 0.11, "longest_run": "Our DFT code, r²SCAN single point (8 atoms, 216 k-points, spin-polarised, light settings): 20 s on 4 vCPUs (Intel Xeon)"}, {"method": "r²SCAN", "program": "VASP 6.6.1", "values": {"magnetic order": "none", "net spin moment": 0.0, "spin moment of Zr": 0.0}}, {"method": "r²SCAN+D3", "program": "our DFT code", "values": {"magnetic order": "none", "net spin moment": 0.0, "spin moment of Zr": 0.0}, "vCPU_hours": 0.08, "longest_run": "Our DFT code, r²SCAN+D3 relaxation (4 atoms, 2,916 k-points, 4 steps): 12 s on 4 vCPUs (AMD EPYC)"}, {"method": "r²SCAN+D4", "program": "our DFT code", "values": {"magnetic order": "none", "net spin moment": 0.0, "spin moment of Zr": 0.0}, "vCPU_hours": 0.14, "longest_run": "Our DFT code, r²SCAN+D4 single point (8 atoms, 216 k-points, spin-polarised, light settings): 20 s on 4 vCPUs (Intel Xeon)"}, {"method": "r²SCAN+rVV10", "program": "our DFT code", "values": {"magnetic order": "none", "net spin moment": 0.0, "spin moment of Zr": 0.0}, "vCPU_hours": 0.11, "longest_run": "Our DFT code, r²SCAN+rVV10 relaxation (4 atoms, 500 k-points, 5 steps): 9 s on 4 vCPUs (Intel Xeon)"}, {"method": "SCAN", "program": "VASP 6.6.1", "values": {"magnetic order": "none", "net spin moment": 0.0, "spin moment of Zr": 0.0}}], "hybrid functionals": [{"method": "B3LYP", "program": "our DFT code", "values": {"magnetic order": "none", "net spin moment": 0.0, "spin moment of Zr": 0.0}, "vCPU_hours": 0.3, "longest_run": "Our DFT code, B3LYP relaxation (4 atoms, 256 k-points, 4 steps): 40 s on 16 vCPUs (AMD EPYC)"}, {"method": "HSE06", "program": "our DFT code", "values": {"magnetic order": "none", "net spin moment": 0.0, "spin moment of Zr": 0.0}, "vCPU_hours": 0.26, "longest_run": "Our DFT code, HSE06 relaxation (4 atoms, 256 k-points, 4 steps): 32 s on 16 vCPUs (AMD EPYC)"}, {"method": "HSE06+D3", "program": "our DFT code", "values": {"magnetic order": "none", "net spin moment": 0.0, "spin moment of Zr": 0.0}, "vCPU_hours": 0.4, "longest_run": "Our DFT code, HSE06+D3 relaxation (4 atoms, 256 k-points, 5 steps): 64 s on 16 vCPUs (AMD EPYC)"}, {"method": "HSEsol", "program": "our DFT code", "values": {"magnetic order": "none", "net spin moment": 0.0, "spin moment of Zr": 0.0}, "vCPU_hours": 0.35, "longest_run": "Our DFT code, HSEsol relaxation (4 atoms, 256 k-points, 5 steps): 52 s on 16 vCPUs (AMD EPYC)"}, {"method": "PBE0", "program": "our DFT code", "values": {"magnetic order": "none", "net spin moment": 0.0, "spin moment of Zr": 0.0}, "vCPU_hours": 0.26, "longest_run": "Our DFT code, PBE0 relaxation (4 atoms, 256 k-points, 4 steps): 34 s on 16 vCPUs (AMD EPYC)"}, {"method": "r²SCAN0", "program": "our DFT code", "values": {"magnetic order": "none", "net spin moment": 0.0, "spin moment of Zr": 0.0}, "vCPU_hours": 0.3, "longest_run": "Our DFT code, r²SCAN0 relaxation (4 atoms, 256 k-points, 4 steps): 40 s on 16 vCPUs (AMD EPYC)"}, {"method": "r²SCANh", "program": "our DFT code", "values": {"magnetic order": "none", "net spin moment": 0.0, "spin moment of Zr": 0.0}, "vCPU_hours": 0.28, "longest_run": "Our DFT code, r²SCANh relaxation (4 atoms, 256 k-points, 4 steps): 37 s on 16 vCPUs (AMD EPYC)"}]}}